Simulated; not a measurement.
{"formula": "SrCa3S4", "space_group": "Cmmm", "property": "lattice thermal conductivity", "of": {"temperature_K": 600}, "method": {"name": "the phonons' Boltzmann equation with three-phonon, four-phonon and isotope scattering, and wave-like tunnelling between branches, on forces from r²SCAN", "program": "The DFT code, phono3py 4.13 and FourPhonon 1.3, with our own scripts for the force constants", "known_error": "In our test of r²SCAN near 300 K on 44 crystals that are bonded in three dimensions, it lay typically 13% above single crystals' measured values and 50% above polycrystals', and one in ten was off by a factor of 2."}, "notes": ["Sr and Ca are ordered here on sites with like surroundings, over which a real sample may mix them at random. The conductivity is the ordered model's. Scattering by disorder is left out, so the disordered alloy's may be several times lower, above all where it mixes unlike masses.", "The conductivity is a mean over directions, for the perfect lattice as it is at 0 K, whether or not that survives to this temperature.", "The force constants were fitted to the forces in 140 randomly displaced supercells, with Born charges found by perturbation theory with r²SCAN.", "The strongest bonds set the cubic forces' share, which says little of a loosely held atom.", "The carriers' medians are weighted by the heat that each mode carries, and that of the free path needn't be the product of the other two. These medians follow whichever modes still carry the heat, so more scattering can raise them.", "Branches are counted from the lowest at each wavevector.", "The phonons' mesh has 1,530 wavevectors, and a listed mode's share of the heat is that of all its equivalent wavevectors together. The modes nearest Γ also stand for the longer waves that the mesh misses, so their shares, and those of the lowest frequencies, depend on the mesh. The four-phonon rates are sampled at random, so the lifetime and share of a mode that is scattered mostly that way can be far off.", "Tunnelling between branches is in the conductivity, and is left out of the shares of the heat and of the medians.", "An element's sites are numbered in the order in which the structure lists them.", "Wavevectors q are in the reciprocal axes of the conventional cell. After ≡ comes the shortest equivalent one.", "The remaining notes are on the crystal's structure and ground state.", "The gap in r²SCAN is typically 20 to 30% too narrow, by our tests."], "caution": "Some of these results are doubtful; see the notes after them.", "values": {"conductivity_W_per_m_K": 4.8, "conductivity_by_axis_W_per_m_K": {"a": 4.8, "b": 4.2, "c": 5.5}, "isotopically_pure_conductivity_W_per_m_K": 4.9, "conductivity_in_100_nm_grains_W_per_m_K": 3.3, "conductivity_by_axis_within_one_100_nm_grain_W_per_m_K": {"a": 3.2, "b": 2.8, "c": 3.7}, "frequency_below_which_heat_is_carried_in_100_nm_grains_cm-1": {"50%": 95, "90%": 195}, "percent_of_heat_by_the_lowest_three_branches_in_100_nm_grains": 60, "lattice_thermal_diffusivity_mm2_per_s": 2.9, "isochoric_heat_capacity_MJ_per_m3_K": 1.68, "heat_carriers": {"median_free_path_nm": 22, "median_speed_km_per_s": 3.2, "median_lifetime_ps": 7.0, "percent_of_heat_capacity_that_carries_half_the_heat": 1.2}, "frequency_below_which_heat_is_carried_cm-1": {"50%": 67, "90%": 175}, "percent_of_heat_by_frequency_cm-1": {"0 to 25": 19, "25 to 50": 21, "50 to 75": 15, "75 to 100": 14, "100 to 125": 9, "125 to 150": 6, "150 to 175": 7, "175 to 200": 4, "200 to 225": 2, "over 225": 4}, "percent_of_heat_by_branch": {"1": 41, "2": 18, "3": 14, "4": 3, "5": 3, "6": 2, "7 to 24": 20}, "modes_that_carry_the_most_heat": [{"branch": 1, "at": "q = (1/9, 0, 1/17)", "equivalent_wavevectors": 4, "frequency_cm-1": 22, "speed_km_per_s": 3.3, "lifetime_ps": 190, "percent_of_heat": 3.8}, {"branch": 1, "at": "q = (1/9, 1/5, 1/17)", "equivalent_wavevectors": 8, "frequency_cm-1": 29, "speed_km_per_s": 3.3, "lifetime_ps": 94, "percent_of_heat": 3.7}, {"branch": 1, "at": "q = (1/9, 0, 0)", "equivalent_wavevectors": 2, "frequency_cm-1": 15, "speed_km_per_s": 3.4, "lifetime_ps": 280, "percent_of_heat": 3.2}, {"branch": 1, "at": "q = (0, 1/5, 0)", "equivalent_wavevectors": 2, "frequency_cm-1": 19, "speed_km_per_s": 3.3, "lifetime_ps": 210, "percent_of_heat": 3.1}, {"branch": 1, "at": "q = (0, 0, 1/17)", "equivalent_wavevectors": 2, "frequency_cm-1": 16, "speed_km_per_s": 3.4, "lifetime_ps": 240, "percent_of_heat": 3.0}, {"branch": 2, "at": "q = (1/9, 0, 1/17)", "equivalent_wavevectors": 4, "frequency_cm-1": 22, "speed_km_per_s": 3.3, "lifetime_ps": 130, "percent_of_heat": 2.6}, {"branch": 2, "at": "q = (0, 1/5, 0)", "equivalent_wavevectors": 2, "frequency_cm-1": 19, "speed_km_per_s": 3.3, "lifetime_ps": 180, "percent_of_heat": 2.6}, {"branch": 1, "at": "q = (1/9, 2/5, 1/17)", "equivalent_wavevectors": 8, "frequency_cm-1": 44, "speed_km_per_s": 3.2, "lifetime_ps": 40, "percent_of_heat": 1.2}], "heat_capacity_weighted_anharmonic_linewidth_percent_of_frequency": 2.5, "that_linewidth_without_four_phonon_scattering_percent": 1.1, "cubic_forces_at_classical_thermal_displacements_percent_of_harmonic": 25, "four_phonon_percent_of_heat_carrying_phonons_scattering": 17, "tunnelling_percent_of_conductivity": 6}, "structure": {"cell": {"a": 8.187, "b": 11.575, "c": 4.09}, "sites": [["Sr", "2a", 0, 0, 0], ["Ca", "2b", 0.5, 0, 0], ["Ca", "4f", 0.25, 0.25, 0.5], ["S", "4h", 0.259, 0, 0.5], ["S", "4i", 0, 0.2545, 0]], "relaxed_in": "r²SCAN", "starting_structure": "a calculated one from the Alexandria database"}, "ground_state": {"method": "r²SCAN", "program": "dft", "energy_above_hull_meV_per_atom": 15, "magnetic_order": "none"}, "notes_on_the_results": {"notes": ["The conductivity would be 35% higher without four-phonon scattering, and unchanged in the relaxation-time approximation. The rise without four-phonon scattering is more than those collisions' share suggests, partly since it rests on modes with little other scattering, which are sampled coarsely.", "Our own correction for the longest sound waves, which phono3py's mesh samples poorly, gives 10% of the conductivity.", "The grains' walls are taken to scatter every phonon. The conductivity in grains includes 0.31 W/(m K) of tunnelling, which was calculated again with the walls' scattering added to the modes' widths. The values by axis within one grain include tunnelling.", "Tunnelling isn't calculated again for the mean values without four-phonon scattering and with one isotope of each element, but is held at 0.31 W/(m K).", "By the fitted force constants, the lowest optical mode at Γ is 109 cm⁻¹, moving the atoms mostly along a, with 36% of its kinetic energy on Ca (34% on Ca2), 36% on Sr and 28% on S (22% on S2); and the lowest mode of the waves that double the cell, at the zone-boundary point q = (1, 0, 0) ≡ (0, 1, 0), is 75 cm⁻¹, moving the atoms mostly along c, with 59% of its kinetic energy on Sr, 26% on S (26% on S1) and 15% on Ca (15% on Ca1). A mode can be low because its atoms are heavy, so these shares needn't show which atom is held most loosely.", "A separate calculation of its harmonic spectrum, by frozen waves, found no imaginary mode at its own wavevectors."]}, "run_times": {"this_property": ["Drawing of randomly displaced supercells: 1 s on 4 vCPUs (AMD EPYC).", "r²SCAN single point, 68 runs: from 6 s (40 atoms, 2×2×2 k-mesh) to 23 s (40 atoms, 32 k-points) on 16 vCPUs (AMD EPYC), summing to 12 min.", "r²SCAN single point, 76 runs: from 9 s (24 atoms, 12 k-points) to 24 s (40 atoms, 6 k-points) on 4 vCPUs (AMD EPYC), summing to 19 min.", "r²SCAN DFPT permittivity and Born charges with their ground state (8 atoms, 80 k-points, further k-points of its own for the field's response): 13 s on 16 vCPUs (AMD EPYC).", "phono3py and FourPhonon, phonon Boltzmann transport with three-phonon scattering and randomly sampled four-phonon processes, after a fit of force constants to given forces (8 atoms, 1,530 three-phonon q-points): 3.4 min on 16 vCPUs (AMD EPYC).", "Together these used 5.4 vCPU-hours."]}}